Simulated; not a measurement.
{"formula": "TiVPd4", "space_group": "Pmmm", "property": "orbital make-up of the electronic states", "method": {"name": "r²SCAN, with Löwdin's projections of the states", "program": "our DFT code", "known_error": "In our tests on 61 crystals, our DFT code and VASP agreed within 0.05 eV on a centre and 1 point on a share nine times in ten, but another choice of orbitals often changes a share by 10 to 60% of itself, and typically moves a centre by 0.1 eV, or by 0.3 for an early metal's d and 0.7 for a metal's p."}, "notes": ["Our DFT code projects the states on free atoms' orbitals, made orthogonal by Löwdin's method, and our own script averages over energy, so counts and shares are approximate.", "A shell's centre is the mean energy of the middle 80% of its filled states, over all its element's atoms, and its marks are the means around their 10% and 90% points. Its count includes its share of the bonds, so a formally empty shell has one too.", "Energies are from the Fermi level, and states are counted down to −12 eV, or −17 for Ti 3d and V 3d. A shell may have gaps between its marks, so its centre is a mean and needn't be a level. Weight in a distant band can pull a mark far out, and the centre too.", "Densities of states are of both spins, and are converged to about 5%, except beside narrow peaks and in dips. Those at the Fermi level are averaged over about 0.1 eV, so beside a steep edge they take in its tail.", "The rest of the states lies in shells that aren't named, such as most elements' outer s, or in no orbital, as between the atoms. Most metals' empty p shells aren't projected on, so their neighbours' counts and shares take in part of that weight.", "The remaining notes are on the crystal's structure and ground state.", "r²SCAN can give a metal moments that are too large, or that the real one lacks, and can choose the wrong order."], "values": {"filled_shells": {"Ti 3d": {"electrons_per_atom": 2.7, "centre_eV": -2.2, "lower_mark_eV": -4.9, "upper_mark_eV": -0.3}, "V 3d": {"electrons_per_atom": 3.7, "centre_eV": -1.66, "lower_mark_eV": -4.5, "upper_mark_eV": -0.3}, "Pd 4d": {"electrons_per_atom": 9.3, "centre_eV": -3.32, "lower_mark_eV": -5.0, "upper_mark_eV": -1.4}}, "states_at_the_fermi_level_per_eV_per_atom": 0.83, "mean_states_per_eV_per_atom_in_ranges_from_the_fermi_level": {"−1.5 to 0 eV": 0.99, "−0.3 to 0 eV": 0.7, "0 to 0.3 eV": 0.7, "0 to 1.5 eV": 0.79}, "shares_at_the_fermi_level_percent": {"V 3d": 31, "Ti 3d": 30, "Pd 4d": 25, "the rest": 14}, "states_at_the_fermi_level_per_eV_per_atom_of_its_element": {"Ti 3d": 1.5, "V 3d": 1.56, "Pd 4d": 0.31}}, "structure": {"cell": {"a": 2.832, "b": 3.721, "c": 8.416}, "sites": [["Ti", "1a", 0, 0, 0], ["V", "1h", 0.5, 0.5, 0.5], ["Pd", "2q", 0, 0, 0.3387], ["Pd", "2t", 0.5, 0.5, 0.1629]], "relaxed_in": "r²SCAN", "starting_structure": "a calculated one from the Open Quantum Materials Database"}, "ground_state": {"method": "r²SCAN", "program": "our DFT code", "energy_above_hull_meV_per_atom": 58, "magnetic_order": "antiferromagnetic"}, "notes_on_the_results": {"notes": ["Within 1.5 eV of the Fermi level the density of states, per eV and atom and averaged over about 0.1 eV, is highest (1.62) at −1.40 eV. Within 1.5 eV of the Fermi level it is lowest (0.59) at +0.20 eV."]}, "run_times": {"this_property": ["Our DFT code, r²SCAN single point with density of states (12 atoms, 320 k-points, 1,800-point k-mesh for the density of states, spin-polarised): 78 s on 16 vCPUs (Intel Xeon)."]}}